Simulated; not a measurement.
{"formula": "LiLa2SbO6", "space_group": "P2_1/c", "property": "infrared spectrum", "method": {"name": "r²SCAN, from the harmonic vibrations at Γ and the Born charges", "program": "dft", "known_error": "In our tests of r²SCAN on 200 measured infrared and Raman lines of 41 crystals, half of the frequencies were within 1.6% and nine in ten within 7%, soft ones worst, but no intensity was compared with a measurement."}, "notes": ["By symmetry, the optical modes are 12Ag + 12Bg, seen in Raman spectra alone; and 17Au + 16Bu, seen in infrared spectra alone.", "Only a few kinds of bond are examined in naming a mode's motion, so it may also stretch others.", "The lines are at their harmonic, transverse frequencies. Stability away from Γ wasn't calculated. Intensities are areas, averaged over directions and for a mole of the formula as it's written. A relative one has the largest as 100, and is null where symmetry forbids the line. Brackets give the direction of the field that is absorbed. Only the main shares of the kinetic energy are given.", "The values leave out spin–orbit coupling.", "The remaining notes are on the crystal's structure and ground state.", "The gap in r²SCAN is typically 20 to 30% too narrow, by our tests."], "caution": "Some of these results are doubtful; see the notes after them.", "values": {"infrared_active_lines": 33, "strongest_line_cm-1": 374, "its_intensity_km_per_mol": 780, "total_intensity_km_per_mol": 7811, "highest_polar_longitudinal_frequency_cm-1": 668, "lines": [{"frequency_cm-1": 75, "symmetry": "Au (∥ b)", "relative_intensity": 3, "raman_active": false, "kinetic_energy": "La 73%, Sb 16%"}, {"frequency_cm-1": 91, "symmetry": "Ag", "relative_intensity": null, "raman_active": true, "kinetic_energy": "La 92%"}, {"frequency_cm-1": 100, "symmetry": "Bg", "relative_intensity": null, "raman_active": true, "kinetic_energy": "La 95%"}, {"frequency_cm-1": 101, "symmetry": "Au (∥ b)", "relative_intensity": 0, "raman_active": false, "kinetic_energy": "La 76%, Sb 17%"}, {"frequency_cm-1": 102, "symmetry": "Bu (⊥ b)", "relative_intensity": 3, "raman_active": false, "kinetic_energy": "La 57%, Sb 30%"}, {"frequency_cm-1": 125, "symmetry": "Ag", "relative_intensity": null, "raman_active": true, "kinetic_energy": "La 69%, O 31%", "motion": "stretches La–O"}, {"frequency_cm-1": 130, "symmetry": "Ag", "relative_intensity": null, "raman_active": true, "kinetic_energy": "La 94%"}, {"frequency_cm-1": 139, "symmetry": "Bg", "relative_intensity": null, "raman_active": true, "kinetic_energy": "La 92%"}, {"frequency_cm-1": 150, "symmetry": "Bu (⊥ b)", "relative_intensity": 79, "raman_active": false, "kinetic_energy": "La 43%, O 32%, Sb 25%", "motion": "stretches La–O"}, {"frequency_cm-1": 156, "symmetry": "Au (∥ b)", "relative_intensity": 62, "raman_active": false, "kinetic_energy": "Sb 39%, La 34%, O 26%", "motion": "shifts SbO₆ groups"}, {"frequency_cm-1": 157, "symmetry": "Bu (⊥ b)", "relative_intensity": 69, "raman_active": false, "kinetic_energy": "Sb 37%, La 36%, O 27%", "motion": "shifts SbO₆ groups"}, {"frequency_cm-1": 158, "symmetry": "Bg", "relative_intensity": null, "raman_active": true, "kinetic_energy": "La 84%, O 16%"}, {"frequency_cm-1": 163, "symmetry": "Bg", "relative_intensity": null, "raman_active": true, "kinetic_energy": "O 98%", "motion": "turns SbO₆ groups"}, {"frequency_cm-1": 171, "symmetry": "Bu (⊥ b)", "relative_intensity": 21, "raman_active": false, "kinetic_energy": "La 37%, O 31%, Sb 29%"}, {"frequency_cm-1": 176, "symmetry": "Au (∥ b)", "relative_intensity": 0, "raman_active": false, "kinetic_energy": "Sb 59%, O 28%", "motion": "shifts SbO₆ groups"}, {"frequency_cm-1": 180, "symmetry": "Au (∥ b)", "relative_intensity": 18, "raman_active": false, "kinetic_energy": "La 36%, Sb 31%, O 30%"}, {"frequency_cm-1": 191, "symmetry": "Ag", "relative_intensity": null, "raman_active": true, "kinetic_energy": "O 63%, La 37%", "motion": "turns SbO₆ groups"}, {"frequency_cm-1": 203, "symmetry": "Bg", "relative_intensity": null, "raman_active": true, "kinetic_energy": "O 96%", "motion": "turns SbO₆ groups"}, {"frequency_cm-1": 230, "symmetry": "Ag", "relative_intensity": null, "raman_active": true, "kinetic_energy": "O 95%", "motion": "turns SbO₆ groups"}, {"frequency_cm-1": 254, "symmetry": "Bu (⊥ b)", "relative_intensity": 5, "raman_active": false, "kinetic_energy": "Li 66%, O 31%"}, {"frequency_cm-1": 257, "symmetry": "Au (∥ b)", "relative_intensity": 4, "raman_active": false, "kinetic_energy": "Li 48%, O 44%"}, {"frequency_cm-1": 266, "symmetry": "Au (∥ b)", "relative_intensity": 4, "raman_active": false, "kinetic_energy": "O 69%, Li 23%", "motion": "bends SbO₆ groups"}, {"frequency_cm-1": 275, "symmetry": "Bg", "relative_intensity": null, "raman_active": true, "kinetic_energy": "O 83%, La 17%", "motion": "turns SbO₆ groups"}, {"frequency_cm-1": 278, "symmetry": "Au (∥ b)", "relative_intensity": 13, "raman_active": false, "kinetic_energy": "Li 53%, O 41%"}, {"frequency_cm-1": 282, "symmetry": "Ag", "relative_intensity": null, "raman_active": true, "kinetic_energy": "O 98%", "motion": "turns SbO₆ groups"}, {"frequency_cm-1": 289, "symmetry": "Bu (⊥ b)", "relative_intensity": 28, "raman_active": false, "kinetic_energy": "O 79%", "motion": "bends SbO₆ groups"}, {"frequency_cm-1": 300, "symmetry": "Bu (⊥ b)", "relative_intensity": 22, "raman_active": false, "kinetic_energy": "Li 76%, O 17%"}, {"frequency_cm-1": 300, "symmetry": "Au (∥ b)", "relative_intensity": 1, "raman_active": false, "kinetic_energy": "O 61%, Li 31%", "motion": "bends SbO₆ groups"}, {"frequency_cm-1": 314, "symmetry": "Bu (⊥ b)", "relative_intensity": 46, "raman_active": false, "kinetic_energy": "O 56%, Li 26%, Sb 16%", "motion": "bends SbO₆ groups"}, {"frequency_cm-1": 318, "symmetry": "Bu (⊥ b)", "relative_intensity": 83, "raman_active": false, "kinetic_energy": "O 70%, Li 18%", "motion": "bends SbO₆ groups"}, {"frequency_cm-1": 319, "symmetry": "Au (∥ b)", "relative_intensity": 78, "raman_active": false, "kinetic_energy": "O 66%, Li 17%, Sb 16%", "motion": "bends SbO₆ groups"}, {"frequency_cm-1": 328, "symmetry": "Au (∥ b)", "relative_intensity": 46, "raman_active": false, "kinetic_energy": "Li 73%, O 21%"}, {"frequency_cm-1": 336, "symmetry": "Bu (⊥ b)", "relative_intensity": 34, "raman_active": false, "kinetic_energy": "Li 76%, O 22%"}, {"frequency_cm-1": 357, "symmetry": "Ag", "relative_intensity": null, "raman_active": true, "kinetic_energy": "O 99%", "motion": "bends SbO₆ groups"}, {"frequency_cm-1": 364, "symmetry": "Au (∥ b)", "relative_intensity": 31, "raman_active": false, "kinetic_energy": "O 62%, Sb 21%, Li 17%", "motion": "bends SbO₆ groups"}, {"frequency_cm-1": 371, "symmetry": "Bu (⊥ b)", "relative_intensity": 89, "raman_active": false, "kinetic_energy": "O 70%, Sb 22%", "motion": "bends SbO₆ groups"}, {"frequency_cm-1": 374, "symmetry": "Bu (⊥ b)", "relative_intensity": 100, "raman_active": false, "kinetic_energy": "O 70%, Sb 22%", "motion": "bends SbO₆ groups"}, {"frequency_cm-1": 386, "symmetry": "Bg", "relative_intensity": null, "raman_active": true, "kinetic_energy": "O 98%", "motion": "bends SbO₆ groups"}, {"frequency_cm-1": 410, "symmetry": "Au (∥ b)", "relative_intensity": 21, "raman_active": false, "kinetic_energy": "O 70%", "motion": "bends SbO₆ groups"}, {"frequency_cm-1": 413, "symmetry": "Ag", "relative_intensity": null, "raman_active": true, "kinetic_energy": "O 100%", "motion": "bends SbO₆ groups"}, {"frequency_cm-1": 419, "symmetry": "Bg", "relative_intensity": null, "raman_active": true, "kinetic_energy": "O 99%", "motion": "bends SbO₆ groups"}, {"frequency_cm-1": 421, "symmetry": "Ag", "relative_intensity": null, "raman_active": true, "kinetic_energy": "O 100%", "motion": "bends SbO₆ groups"}, {"frequency_cm-1": 455, "symmetry": "Bu (⊥ b)", "relative_intensity": 0, "raman_active": false, "kinetic_energy": "O 79%", "motion": "bends SbO₆ groups"}, {"frequency_cm-1": 468, "symmetry": "Bg", "relative_intensity": null, "raman_active": true, "kinetic_energy": "O 100%", "motion": "bends SbO₆ groups"}, {"frequency_cm-1": 489, "symmetry": "Au (∥ b)", "relative_intensity": 1, "raman_active": false, "kinetic_energy": "O 89%", "motion": "bends SbO₆ groups"}, {"frequency_cm-1": 505, "symmetry": "Ag", "relative_intensity": null, "raman_active": true, "kinetic_energy": "O 100%", "motion": "stretches Sb–O antisymmetrically"}, {"frequency_cm-1": 512, "symmetry": "Ag", "relative_intensity": null, "raman_active": true, "kinetic_energy": "O 100%", "motion": "stretches Sb–O antisymmetrically"}, {"frequency_cm-1": 533, "symmetry": "Bg", "relative_intensity": null, "raman_active": true, "kinetic_energy": "O 100%", "motion": "stretches Sb–O antisymmetrically"}, {"frequency_cm-1": 584, "symmetry": "Bu (⊥ b)", "relative_intensity": 12, "raman_active": false, "kinetic_energy": "O 89%", "motion": "stretches Sb–O antisymmetrically"}, {"frequency_cm-1": 585, "symmetry": "Au (∥ b)", "relative_intensity": 45, "raman_active": false, "kinetic_energy": "O 89%", "motion": "stretches Sb–O antisymmetrically"}, {"frequency_cm-1": 594, "symmetry": "Bu (⊥ b)", "relative_intensity": 39, "raman_active": false, "kinetic_energy": "O 89%", "motion": "stretches Sb–O antisymmetrically"}, {"frequency_cm-1": 596, "symmetry": "Au (∥ b)", "relative_intensity": 0, "raman_active": false, "kinetic_energy": "O 87%", "motion": "stretches Sb–O antisymmetrically"}, {"frequency_cm-1": 597, "symmetry": "Bg", "relative_intensity": null, "raman_active": true, "kinetic_energy": "O 98%", "motion": "stretches Sb–O antisymmetrically"}, {"frequency_cm-1": 605, "symmetry": "Bu (⊥ b)", "relative_intensity": 40, "raman_active": false, "kinetic_energy": "O 89%", "motion": "stretches Sb–O antisymmetrically"}, {"frequency_cm-1": 623, "symmetry": "Au (∥ b)", "relative_intensity": 2, "raman_active": false, "kinetic_energy": "O 83%", "motion": "stretches Sb–O antisymmetrically"}, {"frequency_cm-1": 658, "symmetry": "Bg", "relative_intensity": null, "raman_active": true, "kinetic_energy": "O 100%", "motion": "stretches Sb–O symmetrically"}, {"frequency_cm-1": 660, "symmetry": "Ag", "relative_intensity": null, "raman_active": true, "kinetic_energy": "O 100%", "motion": "stretches Sb–O symmetrically"}]}, "structure": {"cell": {"a": 5.625, "b": 5.734, "c": 9.744, "beta": 125.01}, "sites": [["Li", "2a", 0, 0, 0], ["La", "4e", 0.2383, 0.0452, 0.749], ["Sb", "2d", 0.5, 0, 0.5], ["O", "4e", 0.1725, 0.1969, 0.4549], ["O", "4e", 0.2566, 0.718, 0.4507], ["O", "4e", 0.349, 0.0264, 0.2598]], "relaxed_in": "r²SCAN", "starting_structure": "a measured one from the Crystallography Open Database"}, "ground_state": {"method": "r²SCAN", "program": "dft", "energy_above_hull_meV_per_atom": 0, "magnetic_order": "none"}, "notes_on_the_results": {"notes": ["The second strongest line, at 371 cm⁻¹, is 89% as strong as the strongest, so a small error could make them change places.", "The Born charges, as means over directions and each element's atoms, are 1.24 for Li, 4.18 for La, 4.24 for Sb and −2.31 for O. A line's dipole needn't follow from the mean Born charges, since their principal values run from −2.82 to −1.81 for O."]}, "run_times": {"this_property": ["r²SCAN DFPT Γ-point phonons, permittivity and Born charges with their ground state (20 atoms, 36 k-points, further k-points of its own for the field's response): 40 s on 16 vCPUs (AMD EPYC)."]}}